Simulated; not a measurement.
{"material": "amorphous SiO₂/largely crystalline HfO₂ with an oxide layer of 75% Ca and 25% Nb", "family": "dipole layers between amorphous silica and largely crystalline hafnia", "design": {"dopant": "Nb", "codopant": "Ca", "share": 75}, "added_cations_1e14_per_cm2": {"Ca": 5.44, "Nb": 1.81}, "method": "Learned potentials made this structure. NEP89 quenched the two films, and PET-MAD relaxed them, and then, with every mass set to 25 u, melted the middle of the stack at 5000 K, held it at 3200 K for 4.5 ps, cooled it to 1400 K in 9 ps and then to 100 K, and relaxed it. r²SCAN at 500 eV (PAW, Γ point, dipole correction) then relaxed it for up to 12 steps, towards 0.12 eV/Å. Atoms tagged 0 stayed where the potentials put them, and those tagged 2 moved as one body. The undoped stacks' and crystalline oxides' values were calculated beforehand in the DFT code, with the same PAW files. A threshold shift is the vacuum step of a blank, which is the same stack with a layer of HfO₂, less this stack's.", "check_against_measurements": "This method missed its check: for six elements, differences between mean shifts were 0.32 V off, where 0.25 was allowed and predicting no change gives 0.44. That supports a large change's direction, and not its size. The other quantities are unchecked. No measured shift was compared for Ca. No measured shift was compared for Nb.", "limits": "There is no silicon channel, gate metal or fixed charge, and the layer was put at the interface by hand. The potentials have no explicit long-range electrostatics. PET-MAD's energies favour large dipoles more than r²SCAN's do, so it probably exaggerates differences between layers. The slab's free faces can set its gap. The melt's height is fixed by an assumed volume for each oxide, which the added thickness mostly repeats.", "note": "This is one small glass. Its step scatters from glass to glass by 0.6 to 1.2 V, depending on the layer, so only the mean of many is a prediction. A state's shares are as the DFT code divides it among the atoms, and another division would give other shares.", "zero_of_the_shifts": "The blank only adds HfO₂ to HfO₂, which should shift nothing, yet its vacuum step lies 0.26 ± 0.05 V from that of the stack with no layer, for an unknown cause. So the zero of these shifts is unsure by about that much, and those from the blank were mostly more negative than the measured ones.", "threshold_shift_of_all_cells_V": {"mean": -0.777, "standard_error": 0.077, "cells": 128, "mean_from_the_stack_with_no_layer": -0.513}, "r2SCAN": {"vacuum_step_hafnia_less_silica_eV": -0.718, "slab_gap_eV": 3.708, "highest_filled_state_shares": {"O": 0.93, "Si": 0.03, "Hf": 0.0, "Nb": 0.0, "Ca": 0.04}, "lowest_empty_state_shares": {"O": 0.36, "Si": 0.0, "Hf": 0.1, "Nb": 0.52, "Ca": 0.02}, "threshold_shift_V": -0.807, "largest_force_left_eV_per_angstrom": 0.317, "dopants": {"Ca": {"effective_coordination_number": 4.12, "oxygen_bond_angstrom": 2.326, "share_of_its_oxygens_on_Si": 0.47, "share_of_its_oxygens_on_Hf": 0.42}, "Nb": {"effective_coordination_number": 4.45, "oxygen_bond_angstrom": 1.903, "share_of_its_oxygens_on_Si": 0.1, "share_of_its_oxygens_on_Hf": 0.7}}, "Si_O_Si_bridges": 44, "oxygens_on_one_Si": 8, "O_O_bonds": 0}, "structure_from_the_learned_potentials": {"cell_angstrom": [10.5, 10.5, 29.0], "elements": "O Si Si O O O Si O O O O Si O Si Si O Si Si O O O Si Si O O O O O O O O O Si O O O Si Si O O O Si O O O O Si O Si O Si O O O O Si O O Si Si O O Si Si O O Si O Si O O O Hf O O Hf O O Hf O O O Hf Hf Hf O O Hf O O Hf O O Hf O O O Hf O O O O O O Hf Hf O O O O O O O O O O O Hf Hf O O O O O O Hf Hf O O Hf O O Hf Hf Hf O O O O Hf O Hf Hf Hf O O O Nb O O Ca O O Ca O Ca O O Ca Ca Nb O Ca", "tags": "1101111001111010111110111011011110010100000000110000011001111100100100001221221122211221221112221111111221112112122212211121221222112222211112211111111111111111111", "positions_angstrom": [[1.818, 2.658, 9.514], [1.791, 8.14, 9.474], [0.545, 3.571, 8.884], [8.724, 1.129, 13.064], [0.095, 4.414, 10.148], [8.491, 3.219, 11.553], [3.124, 2.333, 10.457], [4.433, 6.752, 5.297], [5.133, 9.379, 5.793], [8.648, 9.573, 10.462], [4.869, 5.546, 9.526], [0.39, 4.426, 11.753], [3.796, 8.997, 19.892], [8.955, 9.348, 6.933], [0.364, 8.998, 14.019], [5.259, 4.156, 5.353], [9.762, 8.748, 11.305], [8.582, 6.226, 11.433], [4.137, 9.59, 12.684], [4.538, 2.114, 9.601], [9.748, 5.445, 12.217], [8.358, 6.497, 8.187], [3.745, 10.041, 11.221], [4.16, 5.505, 13.348], [3.455, 3.377, 11.658], [4.256, 7.725, 7.734], [8.668, 6.369, 9.798], [0.306, 2.879, 12.34], [6.817, 6.023, 8.111], [6.185, 3.155, 12.737], [7.198, 5.492, 11.963], [1.4, 7.813, 14.008], [5.643, 0.917, 9.382], [9.848, 2.943, 7.91], [9.446, 10.3, 8.148], [0.692, 10.348, 14.828], [4.066, 5.213, 5.731], [3.065, 4.368, 12.936], [5.896, 3.523, 7.763], [5.955, 1.586, 5.838], [10.474, 4.151, 5.62], [6.244, 3.152, 6.217], [1.408, 8.662, 7.97], [2.59, 8.597, 5.73], [10.284, 9.016, 6.008], [8.441, 7.936, 7.507], [7.046, 3.863, 11.596], [9.762, 1.336, 10.438], [6.064, 0.06, 6.451], [7.864, 3.404, 6.031], [1.165, 8.214, 6.437], [2.559, 4.74, 5.283], [1.379, 4.453, 7.786], [7.285, 1.106, 9.485], [2.86, 0.905, 11.187], [1.242, 4.994, 6.235], [0.971, 6.608, 6.266], [2.483, 6.664, 9.306], [9.464, 1.997, 11.938], [8.778, 0.392, 9.541], [5.267, 10.397, 10.603], [6.733, 3.899, 10.03], [9.262, 3.897, 6.695], [3.867, 6.323, 8.524], [2.916, 9.004, 10.271], [5.434, 0.229, 7.951], [4.122, 8.143, 6.136], [0.397, 8.093, 10.315], [6.134, 4.733, 8.824], [9.126, 5.378, 7.337], [7.634, 10.082, 6.294], [3.843, 5.244, 7.33], [3.785, 2.242, 18.251], [5.532, 7.671, 21.9], [5.531, 10.394, 21.707], [0.251, 2.271, 18.157], [9.032, 7.67, 21.899], [7.284, 5.184, 23.661], [0.386, 7.522, 18.299], [3.793, 3.736, 19.768], [9.034, 10.394, 21.707], [0.281, 2.744, 23.711], [9.032, 3.891, 23.288], [9.001, 4.892, 19.528], [7.3, 2.318, 18.514], [3.781, 5.185, 23.662], [9.03, 2.42, 21.899], [3.762, 7.54, 18.471], [3.781, 7.993, 23.714], [7.281, 2.743, 23.717], [9.09, 10.102, 19.528], [1.988, 1.012, 18.116], [6.629, 0.276, 15.198], [9.033, 9.14, 23.29], [0.282, 7.993, 23.713], [0.283, 10.435, 23.664], [9.132, 8.626, 17.988], [2.08, 4.831, 19.535], [0.147, 6.658, 16.413], [1.747, 5.108, 12.272], [5.456, 6.317, 18.13], [3.771, 6.285, 20.076], [0.208, 1.023, 19.99], [0.281, 5.185, 23.662], [2.032, 3.89, 23.288], [7.221, 7.526, 18.338], [2.183, 3.509, 17.81], [7.201, 7.636, 16.293], [7.282, 10.433, 23.664], [3.856, 1.052, 19.952], [0.272, 2.454, 16.163], [9.034, 5.144, 21.704], [8.334, 5.598, 14.778], [2.033, 10.393, 21.707], [5.532, 5.145, 21.705], [5.532, 2.42, 21.901], [7.309, 1.039, 20.082], [5.532, 3.891, 23.288], [7.281, 6.556, 22.188], [3.992, 1.222, 16.29], [8.915, 3.435, 18.049], [0.254, 6.283, 19.924], [2.032, 2.419, 21.899], [5.589, 3.406, 17.998], [3.782, 2.744, 23.714], [3.782, 1.304, 22.19], [5.525, 4.873, 19.575], [7.282, 7.992, 23.715], [2.031, 5.144, 21.705], [2.032, 9.14, 23.289], [7.256, 6.284, 20.048], [0.306, 9.008, 19.825], [0.281, 6.555, 22.187], [5.533, 9.141, 23.29], [0.28, 1.305, 22.188], [2.031, 7.671, 21.897], [3.782, 10.434, 23.665], [2.066, 8.692, 18.046], [8.712, 6.135, 17.952], [1.996, 10.143, 19.581], [2.204, 6.177, 18.03], [7.281, 1.305, 22.19], [3.781, 6.556, 22.187], [5.543, 10.131, 19.653], [2.593, 3.614, 14.295], [4.302, 8.931, 15.508], [7.259, 3.763, 19.927], [5.213, 10.258, 16.294], [0.326, 3.785, 19.598], [5.386, 8.898, 17.912], [3.49, 7.75, 13.73], [7.27, 9.027, 19.74], [9.38, 8.555, 14.688], [6.417, 0.756, 12.963], [0.038, 9.516, 12.468], [2.057, 1.523, 15.074], [5.753, 0.874, 18.052], [8.958, 0.92, 17.937], [9.178, 0.632, 15.405], [1.272, 4.629, 15.934], [8.874, 7.016, 15.732], [8.725, 7.706, 12.012], [6.215, 5.035, 14.124]]}, "structure_after_r2SCAN": {"cell_angstrom": [10.5, 10.5, 29.0], "elements": "O Si Si O O O Si O O O O Si O Si Si O Si Si O O O Si Si O O O O O O O O O Si O O O Si Si O O O Si O O O O Si O Si O Si O O O O Si O O Si Si O O Si Si O O Si O Si O O O Hf O O Hf O O Hf O O O Hf Hf Hf O O Hf O O Hf O O Hf O O O Hf O O O O O O Hf Hf O O O O O O O O O O O Hf Hf O O O O O O Hf Hf O O Hf O O Hf Hf Hf O O O O Hf O Hf Hf Hf O O O Nb O O Ca O O Ca O Ca O O Ca Ca Nb O Ca", "tags": "1101111001111010111110111011011110010100000000110000011001111100100100001221221122211221221112221111111221112112122212211121221222112222211112211111111111111111111", "positions_angstrom": [[1.768, 2.548, 9.384], [1.778, 8.155, 9.473], [0.545, 3.571, 8.884], [8.684, 1.102, 12.878], [0.244, 4.433, 10.177], [8.481, 3.327, 11.529], [3.09, 2.342, 10.306], [4.433, 6.752, 5.297], [5.133, 9.379, 5.793], [8.655, 9.664, 10.46], [4.876, 5.57, 9.518], [0.425, 4.437, 11.796], [3.912, 8.713, 19.071], [8.955, 9.348, 6.933], [0.46, 8.626, 13.837], [5.259, 4.156, 5.353], [9.738, 8.76, 11.245], [8.59, 6.226, 11.388], [3.964, 9.709, 12.759], [4.476, 2.055, 9.468], [9.829, 5.545, 12.17], [8.358, 6.497, 8.187], [3.665, 10.108, 11.254], [4.274, 5.339, 13.278], [3.477, 3.534, 11.308], [4.256, 7.725, 7.734], [8.722, 6.312, 9.758], [0.273, 2.874, 12.329], [6.817, 6.023, 8.111], [6.156, 3.14, 12.72], [7.2, 5.551, 11.918], [1.539, 7.522, 13.545], [5.619, 0.904, 9.375], [9.848, 2.943, 7.91], [9.446, 10.3, 8.148], [0.788, 9.852, 14.82], [4.066, 5.213, 5.731], [3.238, 4.197, 12.793], [5.896, 3.523, 7.763], [5.955, 1.586, 5.838], [10.474, 4.151, 5.62], [6.244, 3.152, 6.217], [1.408, 8.662, 7.97], [2.59, 8.597, 5.73], [10.284, 9.016, 6.008], [8.441, 7.936, 7.507], [7.007, 3.937, 11.636], [9.741, 1.454, 10.337], [6.064, 0.06, 6.451], [7.864, 3.404, 6.031], [1.165, 8.214, 6.437], [2.559, 4.74, 5.283], [1.379, 4.453, 7.786], [7.251, 1.112, 9.495], [2.836, 1.008, 11.212], [1.242, 4.994, 6.235], [0.971, 6.608, 6.266], [2.502, 6.692, 9.334], [9.417, 2.07, 11.85], [8.773, 0.446, 9.508], [5.206, 10.427, 10.635], [6.651, 3.882, 10.06], [9.262, 3.897, 6.695], [3.867, 6.323, 8.524], [2.862, 9.068, 10.288], [5.434, 0.229, 7.951], [4.122, 8.143, 6.136], [0.361, 8.093, 10.255], [6.134, 4.733, 8.824], [9.126, 5.378, 7.337], [7.634, 10.082, 6.294], [3.843, 5.244, 7.33], [3.862, 1.931, 17.6], [5.618, 7.373, 21.212], [5.617, 10.096, 21.019], [0.381, 1.968, 17.525], [9.117, 7.372, 21.211], [7.369, 4.886, 22.973], [0.511, 7.217, 17.619], [3.902, 3.423, 19.077], [9.12, 10.096, 21.019], [0.367, 2.446, 23.023], [9.117, 3.594, 22.6], [9.097, 4.536, 18.872], [7.376, 2.012, 17.83], [3.866, 4.887, 22.974], [9.116, 2.122, 21.211], [3.869, 7.29, 17.595], [3.867, 7.695, 23.026], [7.367, 2.445, 23.029], [9.17, 9.762, 18.874], [2.116, 0.708, 17.483], [6.605, -0.322, 14.64], [9.119, 8.843, 22.602], [0.368, 7.695, 23.025], [0.368, 10.137, 22.976], [9.176, 8.224, 17.342], [2.201, 4.57, 18.856], [0.229, 6.124, 15.883], [1.772, 4.951, 12.51], [5.516, 5.952, 17.373], [3.881, 5.997, 19.361], [0.285, 0.716, 19.306], [0.366, 4.887, 22.974], [2.118, 3.593, 22.6], [7.317, 7.203, 17.706], [2.253, 3.199, 17.2], [7.181, 6.974, 15.608], [7.367, 10.136, 22.976], [3.974, 0.759, 19.296], [0.396, 2.086, 15.542], [9.119, 4.846, 21.016], [8.405, 4.891, 14.403], [2.118, 10.095, 21.019], [5.618, 4.847, 21.018], [5.618, 2.122, 21.213], [7.363, 0.744, 19.395], [5.618, 3.593, 22.6], [7.367, 6.258, 21.5], [4.041, 0.773, 15.624], [9.024, 3.076, 17.413], [0.344, 5.984, 19.229], [2.118, 2.121, 21.211], [5.68, 3.102, 17.236], [3.868, 2.446, 23.026], [3.867, 1.006, 21.502], [5.585, 4.594, 18.882], [7.368, 7.694, 23.028], [2.117, 4.846, 21.017], [2.118, 8.842, 22.601], [7.308, 5.979, 19.368], [0.385, 8.7, 19.157], [0.367, 6.257, 21.499], [5.618, 8.843, 22.602], [0.366, 1.007, 21.501], [2.117, 7.373, 21.209], [3.867, 10.137, 22.977], [2.107, 8.406, 17.374], [8.706, 5.714, 17.273], [2.09, 9.818, 18.907], [2.345, 5.886, 17.324], [7.367, 1.007, 21.502], [3.867, 6.258, 21.5], [5.678, 9.819, 19.006], [2.954, 3.152, 13.981], [4.186, 8.259, 15.467], [7.32, 3.454, 19.225], [5.208, 9.819, 15.757], [0.428, 3.501, 18.949], [5.706, 8.574, 17.322], [3.618, 7.529, 13.385], [7.4, 8.702, 19.166], [9.503, 8.039, 14.348], [6.417, 0.81, 12.714], [0.052, 9.47, 12.422], [2.136, 1.046, 14.369], [5.794, 0.54, 17.351], [8.986, 0.565, 17.286], [9.262, 0.244, 14.983], [1.388, 4.218, 15.295], [8.937, 6.388, 15.227], [8.656, 7.736, 11.874], [6.114, 4.851, 14.567]]}, "run_times": ["melt and quench of 2 cells with the learned potential PET-MAD, 64 runs (163 atoms): 3,437 to 7,328 s each on 4 vCPUs (AMD EPYC).", "r²SCAN relaxation, 128 runs (163 atoms): 124 to 927 s each on 16 vCPUs (AMD EPYC, Intel Xeon).", "HSE06 single point, 4 runs (163 atoms): 582 to 1,084 s each on 16 vCPUs (AMD EPYC, Intel Xeon)."]}